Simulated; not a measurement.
{"material": "Zr3Al3C5", "space_group": "P6_3/mmc (194)", "method": "Plane-wave PAW DFT in our DFT code, on a perfect, fully ordered crystal, which may really be disordered, or stable only at another pressure or temperature. The main method, r²SCAN, relaxed it at 0 K within its space group, and searched its primitive cell for a lower electronic or magnetic state. Its Fermi surface is in r²SCAN, PBEsol, LAK (the meta-GGA of Lebeda, Aschebrock and Kümmel), HSE06 and r²SCAN with spin–orbit coupling, all from that structure and any moments, with no further search. Spin–orbit coupling is left out unless it's named. The interpolated bands were cut into sheets at a row of energies, for a thermal mean at 295 K, and Chambers's formula was summed over the electrons' semiclassical orbits on them, without magnetic breakdown. Except in any section on phonons, the scattering isn't calculated. Every state is assumed to have either the same mean free path λ or the same relaxation time, whose size then cancels from the weak-field Hall coefficient. The Hall tensors for assumed scattering in r²SCAN, PBEsol, LAK, HSE06 and r²SCAN with spin–orbit coupling, at 295 and 0 K, and any bands' parts of them, come instead from further runs, in which our own code summed the weak-field limit of Chambers's formula over the sheets' triangles, with no orbits. Those sheets were cut at the usual accuracy.", "definitions": "The Hall tensor R is that of E = (R B) × J, and is negative for electrons. Its mean is a third of its trace. The Hall density is 1/|eR|, from that mean, and counts the carriers only for a single round pocket. ρλ is the resistivity times an equal path, and its mean is that of the mean conductivity. The Hall mobility is the size of the mean R over the mean resistivity, so in an anisotropic metal it mixes directions. It's left out where the anisotropy is extreme, or puts it above the mobility for every choice of axes. The ballistic conductance is per area of the named plane. x lies along a, y in the plane of a and b, and z at right angles to both.", "tests": "Our tests, as shares of a Hall tensor's largest component (or of 0.5e-10 m³/C, if that is more), for assumed scattering: in the main method, finer meshes and sheets moved about 4,000 metals' tensors at 0 K by a median 0.3%, about one in 100 by over 10%, and the worst by 56%. Our own sum over the triangles stands in for the orbits where the usual sheets failed, where ρλ differs over tenfold between directions, or where the tensors at 0 and 295 K lie very far apart. In PBEsol, VASP with BoltzTraP2 repeated 131 cells of up to 8 atoms within a median 2.5% for equal paths and 5% for equal times, though a tenth were over about 20% off, and the worst 73%. The finer settings moved the mean transverse magnetoresistance at 100 T nm by a median 0.3% of itself and up to 20%, where it's over 0.001%. HSE06's k-mesh is twice as coarse as the others', and neither it nor the phonons' meshes were tested.", "lab_check": "Our Hall coefficients missed their lab check, which was fixed beforehand for equal paths. In 15 nonmagnetic compounds at room temperature, two of them silicides and none an aluminide, the main method's differed from the measured ones by a median 59%, with one sign wrong, and 5 of 14 elements' signs were wrong too. For equal times the compounds' differed by 57%, with no sign wrong. With the phonons' own scattering they differed by 39%, with no sign wrong, in the 14 that gave a value. Most of the measurements are of films or were read off figures, and three doubtful ones were left out. Other studies of three of our worst misses, which we looked for only afterwards, differ from those used by up to tenfold and lie nearer to ours, so these figures may overstate our errors up to twofold.", "doubts": ["Some of these results are doubtful; see the notes after them."], "with_the_phonons'_scattering": "Its phonons weren't calculated, so its stability is unchecked too.", "Hall_coefficient_at_295_K_for_assumed_scattering_1e-10_m3_C": {"r²SCAN": {"equal_mean_free_paths": {"field along a": -4.64, "field along c": -6.34, "mean": -5.21}, "equal_relaxation_times": {"field along a": -6.43, "field along c": -5.17, "mean": -6.01}}, "PBEsol": {"equal_mean_free_paths": {"field along a": -4.57, "field along c": -6.19, "mean": -5.11}, "equal_relaxation_times": {"field along a": -6.45, "field along c": -5.14, "mean": -6.01}}, "LAK": {"equal_mean_free_paths": {"field along a": -4.79, "field along c": -6.4, "mean": -5.32}, "equal_relaxation_times": {"field along a": -6.46, "field along c": -5.19, "mean": -6.04}}, "HSE06": {"equal_mean_free_paths": {"field along a": -4.51, "field along c": -6.43, "mean": -5.15}, "equal_relaxation_times": {"field along a": -6.27, "field along c": -5.26, "mean": -5.93}}, "r²SCAN with spin–orbit coupling": {"equal_mean_free_paths": {"field along a": -4.68, "field along c": -6.34, "mean": -5.23}, "equal_relaxation_times": {"field along a": -6.5, "field along c": -5.17, "mean": -6.06}}}, "its_mean_for_equal_paths": {"sign": "All 5 methods with a value have it negative, though they share that assumption.", "range_across_methods_1e-10_m3_C": 0.21, "as_percent_of_their_mean_size": 4.0}, "from_that_mean": {"r²SCAN": {"sign": "as of electrons", "Hall_density_1e22_per_cm3": 1.2, "Hall_density_per_atom": 0.146}, "PBEsol": {"sign": "as of electrons", "Hall_density_1e22_per_cm3": 1.22, "Hall_density_per_atom": 0.149}, "LAK": {"sign": "as of electrons", "Hall_density_1e22_per_cm3": 1.17, "Hall_density_per_atom": 0.143}, "HSE06": {"sign": "as of electrons", "Hall_density_1e22_per_cm3": 1.21, "Hall_density_per_atom": 0.148}, "r²SCAN with spin–orbit coupling": {"sign": "as of electrons", "Hall_density_1e22_per_cm3": 1.19, "Hall_density_per_atom": 0.146}}, "by_band_in_r²SCAN_for_equal_paths": {"about": "The bands near the Fermi level, upwards in energy, but for those with next to no part. Two that a screw axis sticks together on a face of the zone count as one.", "bands": [{"percent_of_the_conductivity": 100.0, "part_of_the_mean_Hall_coefficient_1e-10_m3_C": -5.21}]}, "magnetoresistance": {"about": "The rise of the resistivity in a field, in % and to no finer than 0.001, for equal paths. It depends only on the field times the path. A mean is over fields and currents along x, y and z. These values have no lab check.", "transverse_mean": {"r²SCAN": {"100 T nm": 0.77, "1000 T nm": 46.0}, "PBEsol": {"100 T nm": 0.77, "1000 T nm": 46.0}, "LAK": {"100 T nm": 0.77, "1000 T nm": 46.0}, "HSE06": {"100 T nm": 0.76, "1000 T nm": 46.0}, "r²SCAN with spin–orbit coupling": {"100 T nm": 6.2, "1000 T nm": 140.0}}, "longitudinal_mean": {"r²SCAN": {"100 T nm": 0.02, "1000 T nm": 0.77}, "PBEsol": {"100 T nm": 0.024, "1000 T nm": 0.84}, "LAK": {"100 T nm": 0.02, "1000 T nm": 0.83}, "HSE06": {"100 T nm": 0.017, "1000 T nm": 0.66}, "r²SCAN with spin–orbit coupling": {"100 T nm": 0.024, "1000 T nm": 0.83}}, "in_r²SCAN_at_100_T_nm": {"field along x": {"current along x": 0.001, "current along y": 0.002, "current along z": 2.2}, "field along y": {"current along x": 0.002, "current along y": 0.001, "current along z": 2.2}, "field along z": {"current along x": 0.12, "current along y": 0.12, "current along z": 0.057}}}, "Fermi_surface": {"r²SCAN": {"rho_lambda_1e-16_ohm_m2": {"along a": 22.4, "along c": 1370.0, "mean": 33.3}, "mean_speed_1e5_m_s": 8.12, "ballistic_conductance_1e15_S_m2": {"(0001)": 0.0355, "(10-10)": 0.284, "(11-20)": 0.286, "(10-11)": 0.283}}, "PBEsol": {"rho_lambda_1e-16_ohm_m2": {"along a": 22.2, "along c": 1050.0, "mean": 32.9}, "mean_speed_1e5_m_s": 7.58, "ballistic_conductance_1e15_S_m2": {"(0001)": 0.0408, "(10-10)": 0.288, "(11-20)": 0.29, "(10-11)": 0.286}}, "LAK": {"rho_lambda_1e-16_ohm_m2": {"along a": 22.5, "along c": 1560.0, "mean": 33.5}, "mean_speed_1e5_m_s": 8.28, "ballistic_conductance_1e15_S_m2": {"(0001)": 0.033, "(10-10)": 0.283, "(11-20)": 0.285, "(10-11)": 0.282}}, "HSE06": {"rho_lambda_1e-16_ohm_m2": {"along a": 22.5, "along c": 1680.0, "mean": 33.6}, "mean_speed_1e5_m_s": 9.31, "ballistic_conductance_1e15_S_m2": {"(0001)": 0.0321, "(10-10)": 0.283, "(11-20)": 0.284, "(10-11)": 0.281}}, "r²SCAN with spin–orbit coupling": {"rho_lambda_1e-16_ohm_m2": {"along a": 22.4, "along c": 1430.0, "mean": 33.3}, "mean_speed_1e5_m_s": 8.12, "ballistic_conductance_1e15_S_m2": {"(0001)": 0.0347, "(10-10)": 0.284, "(11-20)": 0.286, "(10-11)": 0.283}}}, "at_0_K": {"Hall_coefficient_1e-10_m3_C": {"r²SCAN": {"equal_mean_free_paths": {"field along a": -4.64, "field along c": -6.33, "mean": -5.21}, "equal_relaxation_times": {"field along a": -6.46, "field along c": -5.17, "mean": -6.03}}}, "largest_change_of_a_component_with_finer_meshes_and_sheets_in_r²SCAN": {"equal_mean_free_paths": {"1e-10_m3_C": 0.026, "percent_of_the_largest_component": 0.4}, "equal_relaxation_times": {"1e-10_m3_C": 0.021, "percent_of_the_largest_component": 0.3}}}, "copper_calculated_likewise": {"Hall_coefficient_at_295_K_1e-10_m3_C": {"with_the_phonons'_scattering": {"r²SCAN": -0.399, "PBEsol": -0.389, "RPBE": -0.477}, "equal_mean_free_paths": {"r²SCAN": -0.357, "PBEsol": -0.358, "LAK": -0.35, "HSE06": -0.375}, "equal_relaxation_times": {"r²SCAN": -0.452, "PBEsol": -0.453, "LAK": -0.444, "HSE06": -0.472}}, "transverse_magnetoresistance_at_100_T_nm_percent": {"r²SCAN": 0.027, "PBEsol": 0.027, "LAK": 0.027, "HSE06": 0.028}}, "structure_in_r²SCAN": {"conventional_cell": {"lengths_A": [3.3484, 3.3484, 27.6443], "angles_deg": [90.0, 90.0, 120.0]}, "primitive_vectors_A": [[3.3484, 0.0, 0.0], [-1.6742, 2.8998, 0.0], [0.0, 0.0, 27.6443]], "fractional_sites": [["Zr", 0.0, 0.0, 0.0], ["Zr", 0.0, 0.0, 0.5], ["Zr", 0.3333, 0.6667, 0.5955], ["Zr", 0.6667, 0.3333, 0.0955], ["Zr", 0.6667, 0.3333, 0.4045], ["Zr", 0.3333, 0.6667, 0.9045], ["Al", 0.0, 0.0, 0.25], ["Al", 0.0, 0.0, 0.75], ["Al", 0.3333, 0.6667, 0.1774], ["Al", 0.6667, 0.3333, 0.6774], ["Al", 0.6667, 0.3333, 0.8226], ["Al", 0.3333, 0.6667, 0.3226], ["C", 0.3333, 0.6667, 0.25], ["C", 0.6667, 0.3333, 0.75], ["C", 0.0, 0.0, 0.1525], ["C", 0.0, 0.0, 0.6525], ["C", 0.0, 0.0, 0.8475], ["C", 0.0, 0.0, 0.3475], ["C", 0.3333, 0.6667, 0.0502], ["C", 0.6667, 0.3333, 0.5502], ["C", 0.6667, 0.3333, 0.9498], ["C", 0.3333, 0.6667, 0.4498]]}, "notes_on_the_results": {"doubts": ["In HSE06 the program warned of a possible lower state, with a gap or unpaired spins, though true metals can get that warning too. None was searched for.", "In r²SCAN its ρλ differs 61-fold between directions, so a polycrystal's Hall coefficient can lie far from this mean.", "In r²SCAN, PBEsol, LAK, HSE06 and r²SCAN with spin–orbit coupling it conducts so poorly in some direction that the Hall components with the current or the Hall voltage along it, and so their mean, may be numerically unsure."]}, "run_times": ["r²SCAN relaxation of the crystal, with a search for lower electronic states, in our DFT code (22 atoms): 154 s on 32 vCPUs (AMD EPYC 9755).", "r²SCAN Fermi sheets at 295 K, with their orbits in a magnetic field, in our DFT code (22 atoms): 19 s on 16 vCPUs (AMD EPYC).", "r²SCAN Fermi sheets at 0 K, with their orbits in a magnetic field, in our DFT code, 2 runs (22 atoms): 29 to 73 s each on 16 vCPUs (AMD EPYC 9755).", "PBEsol Fermi sheets at 295 K, with their orbits in a magnetic field, in our DFT code (22 atoms): 18 s on 16 vCPUs (AMD EPYC).", "LAK Fermi sheets at 295 K, with their orbits in a magnetic field, in our DFT code (22 atoms): 39 s on 16 vCPUs (AMD EPYC 9755).", "HSE06 Fermi sheets at 295 K, with their orbits in a magnetic field, in our DFT code (22 atoms): 104 s on 16 vCPUs (AMD EPYC).", "r²SCAN with spin–orbit coupling Fermi sheets at 295 K, with their orbits in a magnetic field, in our DFT code (22 atoms): 306 s on 16 vCPUs (Intel Xeon).", "r²SCAN Fermi sheets at 295 K, for the sum over their triangles, in our DFT code (22 atoms): 37 s on 16 vCPUs (AMD EPYC).", "PBEsol Fermi sheets at 295 K, for the sum over their triangles, in our DFT code (22 atoms): 38 s on 16 vCPUs (AMD EPYC).", "LAK Fermi sheets at 295 K, for the sum over their triangles, in our DFT code (22 atoms): 96 s on 16 vCPUs (AMD EPYC).", "HSE06 Fermi sheets at 295 K, for the sum over their triangles, in our DFT code (22 atoms): 297 s on 16 vCPUs (AMD EPYC).", "r²SCAN with spin–orbit coupling Fermi sheets at 295 K, for the sum over their triangles, in our DFT code (22 atoms): 259 s on 16 vCPUs (AMD EPYC).", "r²SCAN Fermi sheets at 0 K, for the sum over their triangles, in our DFT code (22 atoms): 56 s on 16 vCPUs (Intel Xeon)."]}